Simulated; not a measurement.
{"material": "WS₂ on MoS₂, parallel, in a vertical field", "series": ["WS₂ on MoS₂, parallel: the vertical field changes"], "method": "Plane-wave PAW DFT in VASP, for free-standing layers, in r²SCAN+rVV10, rev-vdW-DF2 and LDA at 380 eV and 12×12 k-points. Each method's structures were relaxed with no field or carriers, and their atoms are held, so only the electrons respond. A uniform field is applied across the layers, with a dipole correction. The stated field is the one in the vacuum, which is D/ε₀, and is positive upward. HSE06 gives single points on the r²SCAN+rVV10 structures, at 350 eV and 9×9 k-points. Levels are generalised Kohn–Sham ones, on the mesh and the lines of symmetry, or for HSE06 on its mesh and at the main method's edges and valleys. There is no spin or spin–orbit coupling. Each layer's type of structure is assumed, and it may never have been made in that form. The layers are strained to one lattice, with no moiré. The FFT grids are set by hand, so that compared runs share them, and VASP warns wherever one is under its accurate size.", "definitions": "A stacking's letters are its planes' sites from the bottom, with capitals for the anions and a space between layers. Two layers are parallel if the sites run the same way from the first plane of each to its second. In the eclipsed stacking the facing anions lie over each other, and the hollow ones are a third and two thirds of the cell's long diagonal from it. The bridge lies midway between the hollows. The potential's step is the electrostatic potential in the vacuum above less that below, and so is positive where the dipole points up. Here the applied field's own drop is taken out, so the step has the layers' own dipole and the induced one. The screened thickness is the step's slope against the field, which for a uniform slab is its thickness times 1 − 1/ε. A gap is null where it wasn't calculated, or where the vacuum's own levels come near the conduction edge. Each list runs over the stated points.", "known_errors": ["The response to a field wasn't checked against measurements. With no field, r²SCAN+rVV10's steps are 10% off measured ones in bilayers and 20% in thicker stacks, for BN and dichalcogenides. It puts MoS₂'s above those of WS₂, MoSe₂ and WSe₂, where the one study of all four puts it lowest.", "With the atoms held, the lattice's own response is missing.", "Band edges and gaps weren't checked against measurements. These methods' gaps, HSE06's included, are usually under a free layer's quasiparticle gap."], "fields_V_per_nm": [-2, -1, -0.4, 0, 0.4, 1, 2], "first hollow (AbA BcB)": {"potential's_step_mV": {"r²SCAN+rVV10": [-2062.4, -1042.2, -430.2, -22.2, 385.7, 998.1, 2019.0], "LDA": [-2109.4, -1074.8, -454.1, -40.3, 373.3, 994.3, 2029.3], "HSE06": [-2044.0, null, null, -24.8, null, null, 1995.3]}, "screened_thickness_A": {"r²SCAN+rVV10": 10.2, "LDA": 10.35, "HSE06": 10.1}, "gap_eV": {"r²SCAN+rVV10": [1.333, 1.272, 1.231, 1.203, 1.173, 1.127, 1.045], "LDA": [1.247, 1.227, 1.21, 1.198, 1.179, 1.148, 1.095], "HSE06": [1.735, null, null, 1.592, null, null, 1.419]}}, "second hollow (AbA CaC)": {"potential's_step_mV": {"r²SCAN+rVV10": [-1954.4, -934.5, -322.5, 85.5, 493.4, 1105.7, 2126.8], "LDA": [-1944.1, -909.8, -289.3, 124.4, 538.0, 1158.7, 2193.7], "HSE06": [-1946.4, null, null, 72.8, null, null, 2093.3]}, "screened_thickness_A": {"r²SCAN+rVV10": 10.2, "LDA": 10.34, "HSE06": 10.1}, "gap_eV": {"r²SCAN+rVV10": [1.376, 1.324, 1.288, 1.263, 1.236, 1.194, 1.119], "LDA": [1.253, 1.258, 1.256, 1.252, 1.247, 1.234, 1.186], "HSE06": [1.776, null, null, 1.648, null, null, 1.487]}}, "energies_meV_per_cell": {"the second hollow (AbA CaC) over the first hollow (AbA BcB)": {"r²SCAN+rVV10": [0.13, -0.39, -0.7, -0.9, -1.11, -1.42, -1.94], "LDA": [0.0, -0.77, -1.23, -1.54, -1.85, -2.31, -3.08]}, "the bridge over the first hollow (AbA BcB)": {"r²SCAN+rVV10": [14.15, 13.92, 13.78, 13.68, 13.58, 13.44, 13.19], "LDA": [18.43, 18.1, 17.89, 17.75, 17.61, 17.39, 17.02]}}, "r²SCAN+rVV10_structure_of_the_first_hollow": {"cell_A": [[2.7473, -1.5861, 0.0], [2.7473, 1.5861, 0.0], [0.0, 0.0, 24.0]], "fractional_positions": {"S": "0.0000 0.0000 0.3047; 0.0000 0.0000 0.4346; 0.3333 0.3333 0.5648; 0.3333 0.3333 0.6953", "Mo": "0.3333 0.3333 0.3697", "W": "0.6667 0.6667 0.6300"}}, "run_times": ["r²SCAN+rVV10 relaxation in VASP, 8 runs (3 to 6 atoms): 62 to 379 s each on 8 vCPUs (AMD EPYC, Intel Xeon).", "r²SCAN+rVV10 relaxation in VASP, 5 runs (3 to 6 atoms): 91 to 454 s each on 16 vCPUs (AMD EPYC).", "r²SCAN+rVV10 single point and bands in a field in VASP, 12 runs (6 atoms): 107 to 235 s each on 16 vCPUs (AMD EPYC, Intel Xeon).", "r²SCAN+rVV10 single point and bands in VASP, 2 runs (6 atoms): 211 to 296 s each on 16 vCPUs (AMD EPYC, Intel Xeon).", "r²SCAN+rVV10 single point and bands in a field in VASP, 6 runs (6 atoms): 99 to 243 s each on 32 vCPUs (AMD EPYC).", "r²SCAN+rVV10 single point and bands in VASP (6 atoms): 305 s on 32 vCPUs (AMD EPYC).", "rev-vdW-DF2 relaxation in VASP, 11 runs (3 to 6 atoms): 27 to 290 s each on 8 vCPUs (AMD EPYC, Intel Xeon).", "rev-vdW-DF2 single point and bands in a field in VASP, 12 runs (6 atoms): 92 to 199 s each on 8 vCPUs (AMD EPYC, Intel Xeon).", "rev-vdW-DF2 single point and bands in VASP, 2 runs (6 atoms): 160 to 254 s each on 8 vCPUs (AMD EPYC).", "rev-vdW-DF2 single point and bands in a field in VASP, 6 runs (6 atoms): 78 to 136 s each on 16 vCPUs (AMD EPYC, Intel Xeon).", "rev-vdW-DF2 single point and bands in VASP (6 atoms): 77 s on 16 vCPUs (Intel Xeon).", "LDA relaxation in VASP, 11 runs (3 to 6 atoms): 23 to 302 s each on 8 vCPUs (AMD EPYC, Intel Xeon).", "LDA single point and bands in a field in VASP, 12 runs (6 atoms): 81 to 147 s each on 8 vCPUs (AMD EPYC).", "LDA single point and bands in VASP, 2 runs (6 atoms): 93 to 173 s each on 8 vCPUs (AMD EPYC, Intel Xeon).", "LDA single point and bands in a field in VASP, 6 runs (6 atoms): 53 to 104 s each on 16 vCPUs (AMD EPYC, Intel Xeon).", "LDA single point and bands in VASP (6 atoms): 104 s on 16 vCPUs (Intel Xeon).", "HSE06-D3(BJ) single point in VASP, 6 runs (6 atoms): 839 to 1,671 s each on 32 vCPUs (AMD EPYC, Intel Xeon)."]}